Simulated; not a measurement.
{"formula": "Sc2HfRu3", "space_group": "P-3m1", "property": "electric field gradients and quadrupole couplings", "method": {"name": "r²SCAN", "program": "dft", "known_error": "In our tests on 74 crystals, 83 quadrupole couplings of various elements lay typically 10% from the measured ones, and within 25% four times in five, though small ones can be far off."}, "notes": ["The gradients are for atoms at rest. Vzz is the tensor's principal value of largest size. A coupling is the size of eQVzz/h, for the isotope's tabulated quadrupole moment Q (Stone, IAEA, INDC(NDS)-0833, 2021). A site's number counts its element's sites in the structure's order.", "Spin–orbit coupling is left out, which can move the gradients at and beside Hf. In our tests it moved some heavy elements' by next to nothing, and Bi's in Bi₂Se₃ by over half."], "caution": "Some of these results are doubtful; see the notes after them.", "values": {"sites": {"Sc1": {"Vzz_1e21_V_per_m2": -0.01}, "Sc2": {"Vzz_1e21_V_per_m2": -0.31, "asymmetry": 0.0, "Vzz_axis": "along c (towards a neighbouring Ru)", "isotope": "45Sc", "quadrupole_coupling_size_MHz": 1.64, "highest_NQR_line_MHz": 0.351}, "Sc3": {"Vzz_1e21_V_per_m2": 0.18, "asymmetry": 0.0, "Vzz_axis": "along c (towards a neighbouring Ru)", "isotope": "45Sc", "quadrupole_coupling_size_MHz": 0.932, "highest_NQR_line_MHz": 0.2}, "Hf": {"Vzz_1e21_V_per_m2": 0.17, "asymmetry": 0.0, "isotope": "177Hf", "quadrupole_coupling_size_MHz": 13.7, "highest_NQR_line_MHz": 2.93}, "Ru1": {"Vzz_1e21_V_per_m2": -0.01}, "Ru2": {"Vzz_1e21_V_per_m2": null}, "Ru3": {"Vzz_1e21_V_per_m2": 0.64, "asymmetry": 0.0, "isotope": "101Ru", "quadrupole_coupling_size_MHz": 7.09, "highest_NQR_line_MHz": 2.13}}}, "structure": {"cell": {"a": 4.531, "c": 11.085}, "sites": [["Sc", "1a", 0, 0, 0], ["Sc", "1b", 0, 0, 0.5], ["Sc", "2d", "1/3", "2/3", 0.1639], ["Hf", "2d", "1/3", "2/3", 0.6679], ["Ru", "2c", 0, 0, 0.2523], ["Ru", "2d", "1/3", "2/3", 0.4169], ["Ru", "2d", "1/3", "2/3", 0.9143]], "relaxed_in": "r²SCAN", "starting_structure": "a calculated one from the Alexandria database"}, "ground_state": {"method": "r²SCAN", "program": "dft", "energy_above_hull_meV_per_atom": 1, "magnetic_order": "none"}, "notes_on_the_results": {"notes": ["In 10²¹ V/m², Vzz comes out as −0.14 (asymmetry 0.00) at Ru2. That isn't given as a value, since it changes much with the k-points.", "At Sc1, a coarser mesh of k-points changes the gradient by 138%.", "At Sc2, a coarser mesh of k-points changes the gradient by 5%.", "At Hf, Ru1 and Ru3, a coarser mesh of k-points may change the gradient by up to a quarter, or by 0.04 × 10²¹ V/m² where it is small.", "At Sc1 the asymmetry comes out as 0.00, with Vzz along c (towards a neighbouring Ru), and 45Sc's coupling and highest NQR line as 0.052 and 0.011 MHz. Only Vzz is given as a value, and it shows only that the gradient is near zero, since in a metal so small a one may be mostly the k-mesh's noise.", "At Ru1 the asymmetry comes out as 0.00, and 101Ru's coupling and highest NQR line as 0.111 and 0.033 MHz. Only Vzz is given as a value, and it shows only that the gradient is near zero, since in a metal so small a one may be mostly the k-mesh's noise."]}, "run_times": {"this_property": ["r²SCAN single point with electric field gradients (12 atoms, 1,125 k-points): 18 s on 16 vCPUs (AMD EPYC).", "r²SCAN single point with electric field gradients (12 atoms, 605 k-points): 33 s on 4 vCPUs (AMD EPYC).", "Together these used 7.0 vCPU-minutes."]}}